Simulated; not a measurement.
{"formula": "K3Pr2ErTe6", "space_group": "C2/m", "property": "orbital make-up of the electronic states", "method": {"name": "r²SCAN+rVV10, with Löwdin's projections of the states", "program": "our DFT code", "known_error": "In our tests on 61 crystals, our DFT code and VASP agreed within 0.05 eV on a centre and 1 point on a share nine times in ten, but another choice of orbitals often changes a share by 10 to 60% of itself, and typically moves a centre by 0.1 eV, or by 0.3 for an early metal's d and 0.7 for a metal's p."}, "notes": ["Our DFT code projects the states on free atoms' orbitals, made orthogonal by Löwdin's method, and our own script averages over energy, so counts and shares are approximate.", "A shell's centre is the mean energy of the middle 80% of its filled states, over all its element's atoms, and its marks are the means around their 10% and 90% points. Its count includes its share of the bonds, so a formally empty shell has one too.", "Energies are from the valence-band top, and states are counted down to −17 eV. A shell may have gaps between its marks, so its centre is a mean and needn't be a level. Weight in a distant band can pull a mark far out, and the centre too.", "The shares of the highest filled and the lowest empty state are means over any states that are degenerate with them. Those within 0.3 eV can differ, since a flatter band nearby can outweigh that state.", "The rest of the states lies in shells that aren't named, such as most elements' outer s, or in no orbital, as between the atoms. Most metals' empty p shells aren't projected on, so their neighbours' counts and shares take in part of that weight.", "The d shells of Pr and Er are wide enough to take in part of the neighbours' states, so their weight in the filled states can be too high.", "These states are calculated without spin–orbit coupling, which would split Te 5p.", "The remaining notes are on the crystal's structure and ground state.", "Pr and Er are calculated as trivalent, with their 4f electrons held in the core, so those moments and levels are left out. Their PAW files are pslibrary's, regenerated with an added f projector that was set by agreement with VASP.", "The gap in r²SCAN+rVV10 is typically 20 to 30% too narrow, by our tests.", "With spin–orbit coupling a gap in r²SCAN+rVV10 is usually too narrow, so it needn't be nearer the real one than the gap without.", "The ground state's values with spin–orbit coupling are our DFT code's without it, plus the changes that VASP finds in r²SCAN, since our DFT code can't add it with our PAW files that hold 4f electrons in the core."], "caution": "The crystal's structure or ground state is in some doubt; see the notes after the results.", "structure": {"cell": {"a": 7.884, "b": 13.657, "c": 8.525, "beta": 107.99}, "sites": [["K", "2a", 0, 0, 0], ["K", "4g", 0, 0.3296, 0], ["Pr", "4h", 0, 0.1661, 0.5], ["Er", "2d", 0, 0.5, 0.5], ["Te", "4i", 0.2508, 0, 0.7172], ["Te", "8j", 0.2329, 0.3389, 0.7159]], "relaxed_in": "r²SCAN+rVV10", "starting_structure": "a calculated one from the Alexandria database"}, "values": {"filled_shells": {"K 3p": {"electrons_per_atom": 6.0, "centre_eV": -13.68, "lower_mark_eV": -13.7, "upper_mark_eV": -13.6}, "Pr 5d": {"electrons_per_atom": 1.9, "centre_eV": null, "lower_mark_eV": null, "upper_mark_eV": -1.1}, "Er 5d": {"electrons_per_atom": 1.8, "centre_eV": null, "lower_mark_eV": null, "upper_mark_eV": -1.2}, "Te 5s": {"electrons_per_atom": 1.7, "centre_eV": -10.01, "lower_mark_eV": -10.3, "upper_mark_eV": -9.7}, "Te 5p": {"electrons_per_atom": 4.8, "centre_eV": -1.58, "lower_mark_eV": -2.6, "upper_mark_eV": -0.6}}, "shares_within_0.3_eV_of_the_valence_band_top_percent": {"Te 5p": 94, "Pr 5d": 3, "Er 5d": 1, "the rest": 2}, "shares_within_0.3_eV_of_the_conduction_band_bottom_percent": {"Pr 5d": 62, "Er 5d": 17, "Te 5p": 8, "the rest": 12}, "shares_of_the_highest_filled_state_percent": {"Te 5p": 99, "the rest": 1}, "shares_of_the_lowest_empty_state_percent": {"Pr 5d": 61, "Er 5d": 19, "Te 5p": 6, "the rest": 13}}, "ground_state": {"method": "r²SCAN+rVV10", "program": "our DFT code", "energy_above_hull_meV_per_atom": 5, "magnetic_order_without_4f_moments": "none"}, "notes_on_the_results": {"notes": ["Part of Pr 5d lies far down, among the s bands, which pull its lower mark down to −8.0 eV, and can pull its centre too, which comes out at −2.23 eV, so neither is given as a value.", "Part of Er 5d lies far down, among the s bands, which pull its lower mark down to −8.8 eV, and can pull its centre too, which comes out at −2.38 eV, so neither is given as a value.", "The highest energy at which K 3p holds most of the states is −13.61 eV, and the next band begins 2.95 eV above that.", "The remaining notes are on the crystal's structure and ground state.", "The ground state's band edges weren't searched for again with spin–orbit coupling, so its gap with that may be too wide."]}, "run_times": {"this_property": ["Our DFT code, r²SCAN+rVV10 single point with density of states (12 atoms, 48 k-points, 567-point k-mesh for the density of states): 63 s on 16 vCPUs (Intel Xeon)."]}}